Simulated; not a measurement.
{"formula": "Ag3GaS3", "space_group": "P2_1/c", "property": "orbital make-up of the electronic states", "method": {"name": "r²SCAN, with Löwdin's projections of the states", "program": "our DFT code", "known_error": "In our tests on 61 crystals, our DFT code and VASP agreed within 0.05 eV on a centre and 1 point on a share nine times in ten, but another choice of orbitals often changes a share by 10 to 60% of itself, and typically moves a centre by 0.1 eV, or by 0.3 for an early metal's d and 0.7 for a metal's p."}, "notes": ["Our DFT code projects the states on free atoms' orbitals, made orthogonal by Löwdin's method, and our own script averages over energy, so counts and shares are approximate.", "A shell's centre is the mean energy of the middle 80% of its filled states, over all its element's atoms, and its marks are the means around their 10% and 90% points. Its count includes its share of the bonds, so a formally empty shell has one too.", "Energies are from the valence-band top, and states are counted down to −12 eV, or −17 for Ga 4s, Ga 4p and S 3p. A shell may have gaps between its marks, so its centre is a mean and needn't be a level. Weight in a distant band can pull a mark far out, and the centre too.", "The shares of the highest filled and the lowest empty state are means over any states that are degenerate with them. Those within 0.3 eV can differ, since a flatter band nearby can outweigh that state.", "The remaining notes are on the crystal's structure and ground state.", "r²SCAN puts Cu's and Ag's filled d levels too high, so such a compound's gap is typically 0.6 to 1.1 eV too narrow, and can close."], "caution": "Some of these results are doubtful; see the notes after them.", "values": {"filled_shells": {"Ag 4d": {"electrons_per_atom": 9.8, "centre_eV": -3.57, "lower_mark_eV": -4.9, "upper_mark_eV": -2.0}, "Ga 4s": {"electrons_per_atom": 1.0, "centre_eV": -8.1, "lower_mark_eV": -14.1, "upper_mark_eV": -3.7}, "Ga 4p": {"electrons_per_atom": 1.7, "centre_eV": null, "lower_mark_eV": null, "upper_mark_eV": -2.0}, "S 3p": {"electrons_per_atom": 4.8, "centre_eV": -3.2, "lower_mark_eV": -5.8, "upper_mark_eV": -0.8}}, "shares_within_0.3_eV_of_the_valence_band_top_percent": {"S 3p": 63, "Ag 4d": 32, "Ga 4p": 1, "the rest": 4}, "shares_within_0.3_eV_of_the_conduction_band_bottom_percent": {"S 3p": 16, "Ag 4d": 7, "Ga 4s": 5, "the rest": 72}, "shares_of_the_highest_filled_state_percent": {"S 3p": 64, "Ag 4d": 34, "the rest": 2}, "shares_of_the_lowest_empty_state_percent": {"S 3p": 9, "Ag 4d": 7, "Ga 4s": 7, "the rest": 78}}, "structure": {"cell": {"a": 6.451, "b": 6.618, "c": 13.505, "beta": 92.27}, "sites": [["Ag", "4e", 0.0391, 0.1109, 0.1936], ["Ag", "4e", 0.3164, 0.06, 0.917], ["Ag", "4e", 0.3461, 0.6831, 0.7988], ["Ga", "4e", 0.1509, 0.5973, 0.0789], ["S", "4e", 0.2099, 0.0579, 0.4296], ["S", "4e", 0.267, 0.0665, 0.72], ["S", "4e", 0.27, 0.5864, 0.5859]], "relaxed_in": "r²SCAN", "starting_structure": "a calculated one from the Alexandria database"}, "ground_state": {"method": "r²SCAN", "program": "our DFT code", "energy_above_hull_meV_per_atom": 39, "magnetic_order": "none"}, "notes_on_the_results": {"notes": ["Part of Ga 4p lies far down, among the s bands, which pull its lower mark down to −13.3 eV, and can pull its centre too, which comes out at −6.91 eV, so neither is given as a value.", "The rest of the states lies in shells that aren't named, such as most elements' outer s, or in no orbital, as between the atoms. At the conduction-band bottom it is so large that the named shells are a poor description. Most metals' empty p shells aren't projected on, so their neighbours' counts and shares take in part of that weight."]}, "run_times": {"this_property": ["Our DFT code, r²SCAN single point with density of states (28 atoms, 75 k-points, 405-point k-mesh for the density of states): 89 s on 16 vCPUs (AMD EPYC)."]}}